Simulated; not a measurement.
{"material": "monolayer α-In₂Se₃ (octahedral In down) on Cu(110)", "family": "contacts to monolayer semiconductors", "design": {"channel": "octa-down-In2Se3", "contact": "Cu", "face": "(110)"}, "system": "monolayer α-In₂Se₃ (octahedral In down) on Cu(110)", "channel": "α-In₂Se₃ (octahedral In down)", "contact": "Cu", "contact_structure": "fcc", "contact_face": "(110)", "method": "One unstrained sheet on a slab of the contact, relaxed in r²SCAN+rVV10 by our DFT code, with 0.1 eV of Gaussian smearing, from a structure that the learned potential PET-MAD had chosen and relaxed. The Fermi level and the electrostatic potential are from r²SCAN+rVV10 single points in our DFT code. The work of separation is from r²SCAN+rVV10 single points on the whole and its two parts, in our DFT code. The free sheet's HSE06 band edges, from our DFT code, with corrections for spin–orbit coupling and the k-mesh from r²SCAN+rVV10 in VASP 6.6.1 (our patched build), are placed by the electrostatic potential at the sheet's innermost atoms. The values are the cells' weighted mean. The sheet can shift the work function even of this contact's underside, so that is taken from a single point on each bare slab, with the contact's atoms left in place, in r²SCAN+rVV10 in our DFT code. The change in the vacuum level is counted from that bare underside too, so it includes any change that the sheet makes by moving the contact's top atoms.", "check_against_measurements": {"summary": "Against published spectra of 18 monolayers on clean conductors (such as those of Bruix et al.), hole barriers were 0.20 eV off (root mean square, and 0.64 at worst), and the change from one channel to another 0.13 eV off, while three monolayer transistors' electron barriers (Xing et al. and Liu et al.) were 0.16 to 0.63 eV under the calculated ones. The change from one contact to another is much less sure: in those spectra it was 0.23 eV off, no better than predicting no change (0.20), and in devices, mostly of thicker flakes that were calculated as one sheet, it was 0.34 eV off against 0.42, a gain that rests on one laboratory's series, with only 5 of 14 large calculated changes measured at half their size or more. One more measured contact gave no result, as its relaxation didn't settle. A later comparison, with one spectrum each of MoSSe, WSSe, PtTe₂, phosphorene, arsenene and PbI₂ (such as that of Sakano et al.), was worse: their hole barriers were 0.38 eV off (0.73 for phosphorene), and a change of channel 0.41 eV, against 0.73 for predicting none. Beyond those, only the dichalcogenides of Mo and W, PtSe₂, InSe and GaSe were compared. The other properties, the metallic compounds and most of the other contacts weren't.", "properties": {"electron barrier": {"bar": "missed, with an error of 0.23 eV in a change of contact in spectra, against 0.20 for predicting no change, though it met the bar in devices and, over all the spectra, for a change of channel", "least_change_taken_as_resolved": "0.45 eV"}, "hole barrier": {"bar": "missed, with an error of 0.23 eV in a change of contact in spectra, against 0.20 for predicting no change, though it met the bar in devices and, over all the spectra, for a change of channel", "least_change_taken_as_resolved": "0.45 eV"}}, "failed": {"a barrier's change between two contacts, against spectra": "an error in a change of 0.23 eV, against a bar of 0.40 and 0.20 for predicting no change, though it beat that against devices"}}, "limits": "This is an ideal, clean and static contact to an undoped sheet, unlike a metal that is evaporated straight onto one. The free sheet's edges are moved rigidly, which leaves out the contact's screening of the gap and the mixing of their states. Barriers read from transistors can be far lower. Only pure Fe, Co and Ni have spin, and no charge density wave is looked for, though a contact's free top layer can relax into one. A thin slab's work function and the change in its vacuum level swing with its thickness, and the sheet can settle differently on each slab. Here the two slabs' changes are 0.15 eV apart (3.4% of the work function).", "notes": ["its edges are moved with the potential at its middle, so once carriers enter a band that lies on one side, the barriers can be off by about 0.3 eV"], "caution": "Some of these results are doubtful; see the notes after them.", "definitions": "The electron barrier is the sheet's conduction edge less the Fermi level, and the hole barrier the Fermi level less its valence edge. The spacing is between the two facing planes of atoms. The work of separation parts the two without letting either relax.", "free_sheet": {"structure": "α", "lattice_A": [4.028, 4.028], "ionisation_energy_eV": 6.893, "electron_affinity_eV": 5.355}, "values": {"electron_barrier_eV": -0.502, "hole_barrier_eV": 2.039, "work_function_of_slab_underside_eV": 4.474, "vacuum_level_change_on_adding_sheet_eV": -0.554, "rigid_work_of_separation_J_per_m2": 1.388, "spacing_between_outer_planes_A": 2.183}, "cells": [{"contact_thickness": "7 planes", "contact_strains": [-0.0002, -0.0204], "area_A2": 70.25, "weight": 0.5, "values": {"electron_barrier_eV": -0.497, "hole_barrier_eV": 2.035, "work_function_of_slab_underside_eV": 4.402, "vacuum_level_change_on_adding_sheet_eV": -0.477, "rigid_work_of_separation_J_per_m2": 1.358, "spacing_between_outer_planes_A": 2.182}, "largest_force_eV_per_A": 0.025, "structure_from_learned_potential": {"cell_A": [[0.0, 6.976, 0.0], [-10.07, -3.488, 0.0], [0.0, 0.0, 30.637]], "symbols": ["Se", "In", "Se", "In", "Se", "Se", "In", "Se", "In", "Se", "Se", "In", "Se", "In", "Se", "Se", "In", "Se", "In", "Se", "Se", "In", "Se", "In", "Se", "Cu", "Cu", "Cu", "Cu", "Cu", "Cu", "Cu", "Cu", "Cu", "Cu", "Cu", "Cu", "Cu", "Cu", "Cu", "Cu", "Cu", "Cu", "Cu", "Cu", "Cu", "Cu", "Cu", "Cu", "Cu", "Cu", "Cu", "Cu", "Cu", "Cu", "Cu", "Cu", "Cu", "Cu", "Cu", "Cu", "Cu", "Cu", "Cu", "Cu", "Cu", "Cu", "Cu", "Cu", "Cu", "Cu", "Cu", "Cu", "Cu", "Cu", "Cu", "Cu", "Cu", "Cu", "Cu", "Cu"], "positions_A": [[-11.99, 3.556, 23.633], [-11.988, 5.882, 22.412], [-12.022, 5.906, 19.859], [-9.975, 4.767, 18.315], [-11.933, 3.555, 16.803], [-7.948, 3.557, 23.633], [-7.954, 5.887, 22.422], [-7.923, 5.91, 19.872], [-5.926, 4.732, 18.201], [-7.99, 3.565, 16.856], [-9.971, 7.045, 23.632], [-9.971, 9.378, 22.43], [-9.981, 9.403, 19.881], [-7.944, 8.248, 18.294], [-9.964, 7.065, 16.895], [-3.929, 3.552, 23.637], [-3.931, 5.871, 22.401], [-3.942, 5.906, 19.838], [-1.935, 4.749, 18.254], [-3.903, 3.532, 16.709], [-5.935, 7.042, 23.636], [-5.939, 9.363, 22.405], [-5.911, 9.394, 19.846], [-3.941, 8.206, 18.173], [-6.004, 7.025, 16.732], [0.004, 3.493, 14.545], [-0.014, -0.003, 14.563], [-2.54, 3.488, 14.554], [-2.513, 0.006, 14.52], [-5.035, 3.492, 14.534], [-5.034, 0.006, 14.522], [-7.569, 3.495, 14.531], [-7.526, -0.002, 14.567], [-8.811, 1.738, 13.302], [-8.815, -1.733, 13.302], [-1.258, 5.22, 13.295], [-1.255, 1.76, 13.298], [-3.776, 5.247, 13.288], [-3.777, 1.736, 13.282], [-6.297, -1.756, 13.288], [-6.3, 1.762, 13.292], [-7.552, 3.488, 12.037], [-7.552, 0.0, 12.037], [-10.07, -3.488, 12.037], [-10.07, 0.0, 12.037], [-2.517, 0.0, 12.037], [-2.517, 3.488, 12.037], [-5.035, 0.0, 12.037], [-5.035, 3.488, 12.037], [-6.294, -1.744, 10.739], [-6.294, 1.744, 10.739], [-8.811, -1.744, 10.739], [-8.811, 1.744, 10.739], [-1.259, 1.744, 10.739], [-1.259, 5.232, 10.739], [-3.776, 1.744, 10.739], [-3.776, 5.232, 10.739], [-5.035, 0.0, 9.49], [-5.035, 3.488, 9.49], [-7.552, 0.0, 9.49], [-7.552, 3.488, 9.49], [0.0, 3.488, 9.49], [0.0, 6.976, 9.49], [-2.517, 3.488, 9.49], [-2.517, 0.0, 9.49], [-3.776, 1.744, 8.166], [-3.776, 5.232, 8.166], [-6.294, 1.744, 8.166], [-6.294, -1.744, 8.166], [-8.811, 1.744, 8.166], [-8.811, -1.744, 8.166], [-1.259, 5.232, 8.166], [-1.259, 1.744, 8.166], [-2.517, 3.488, 7.0], [-2.517, 0.0, 7.0], [-5.035, 3.488, 7.0], [-5.035, 0.0, 7.0], [-7.552, 3.488, 7.0], [-7.552, 0.0, 7.0], [0.0, 0.0, 7.0], [0.0, 3.488, 7.0]]}, "structure_after_dft": {"cell_A": [[0.0, 6.976, 0.0], [-10.07, -3.488, 0.0], [0.0, 0.0, 30.637]], "symbols": ["Se", "In", "Se", "In", "Se", "Se", "In", "Se", "In", "Se", "Se", "In", "Se", "In", "Se", "Se", "In", "Se", "In", "Se", "Se", "In", "Se", "In", "Se", "Cu", "Cu", "Cu", "Cu", "Cu", "Cu", "Cu", "Cu", "Cu", "Cu", "Cu", "Cu", "Cu", "Cu", "Cu", "Cu", "Cu", "Cu", "Cu", "Cu", "Cu", "Cu", "Cu", "Cu", "Cu", "Cu", "Cu", "Cu", "Cu", "Cu", "Cu", "Cu", "Cu", "Cu", "Cu", "Cu", "Cu", "Cu", "Cu", "Cu", "Cu", "Cu", "Cu", "Cu", "Cu", "Cu", "Cu", "Cu", "Cu", "Cu", "Cu", "Cu", "Cu", "Cu", "Cu", "Cu"], "positions_A": [[-11.98, 3.532, 23.606], [-11.955, 5.853, 22.377], [-12.04, 5.918, 19.833], [-9.966, 4.808, 18.348], [-11.827, 3.541, 16.735], [-7.926, 3.537, 23.617], [-7.941, 5.862, 22.404], [-7.912, 5.928, 19.861], [-5.925, 4.737, 18.149], [-8.023, 3.57, 16.825], [-9.952, 7.029, 23.631], [-9.95, 9.356, 22.425], [-9.98, 9.425, 19.882], [-7.944, 8.279, 18.301], [-9.942, 7.067, 16.876], [-3.919, 3.501, 23.589], [-3.899, 5.82, 22.334], [-3.948, 5.931, 19.777], [-1.92, 4.768, 18.246], [-3.867, 3.57, 16.638], [-5.906, 7.007, 23.583], [-5.932, 9.328, 22.343], [-5.89, 9.397, 19.795], [-3.918, 8.206, 18.043], [-6.062, 7.034, 16.668], [0.008, 3.488, 14.556], [-0.017, -0.008, 14.635], [-2.52, 3.489, 14.578], [-2.516, -0.0, 14.525], [-5.048, 3.491, 14.549], [-5.024, 0.001, 14.536], [-7.573, 3.488, 14.543], [-7.537, -0.004, 14.604], [-8.816, 1.741, 13.325], [-8.816, -1.741, 13.328], [-1.253, 5.222, 13.32], [-1.254, 1.756, 13.321], [-3.776, 5.242, 13.31], [-3.774, 1.738, 13.312], [-6.301, -1.754, 13.314], [-6.299, 1.756, 13.316], [-7.552, 3.488, 12.062], [-7.552, 0.0, 12.062], [-10.07, -3.488, 12.062], [-10.07, 0.0, 12.062], [-2.517, 0.0, 12.062], [-2.517, 3.488, 12.062], [-5.035, 0.0, 12.062], [-5.035, 3.488, 12.062], [-6.294, -1.744, 10.761], [-6.294, 1.744, 10.761], [-8.811, -1.744, 10.761], [-8.811, 1.744, 10.761], [-1.259, 1.744, 10.761], [-1.259, 5.232, 10.761], [-3.776, 1.744, 10.761], [-3.776, 5.232, 10.761], [-5.035, 0.0, 9.514], [-5.035, 3.488, 9.514], [-7.552, 0.0, 9.514], [-7.552, 3.488, 9.514], [0.0, 3.488, 9.514], [0.0, 6.976, 9.514], [-2.517, 3.488, 9.514], [-2.517, 0.0, 9.514], [-3.776, 1.744, 8.19], [-3.776, 5.232, 8.19], [-6.294, 1.744, 8.19], [-6.294, -1.744, 8.19], [-8.811, 1.744, 8.19], [-8.811, -1.744, 8.19], [-1.259, 5.232, 8.19], [-1.259, 1.744, 8.19], [-2.517, 3.488, 7.024], [-2.517, 0.0, 7.024], [-5.035, 3.488, 7.024], [-5.035, 0.0, 7.024], [-7.552, 3.488, 7.024], [-7.552, 0.0, 7.024], [0.0, 0.0, 7.024], [0.0, 3.488, 7.024]]}}, {"contact_thickness": "8 planes", "contact_strains": [-0.0002, -0.0204], "area_A2": 70.25, "weight": 0.5, "values": {"electron_barrier_eV": -0.506, "hole_barrier_eV": 2.044, "work_function_of_slab_underside_eV": 4.547, "vacuum_level_change_on_adding_sheet_eV": -0.631, "rigid_work_of_separation_J_per_m2": 1.418, "spacing_between_outer_planes_A": 2.183}, "largest_force_eV_per_A": 0.015, "structure_from_learned_potential": {"cell_A": [[0.0, 6.976, 0.0], [-10.07, -3.488, 0.0], [0.0, 0.0, 31.931]], "symbols": ["Se", "In", "Se", "In", "Se", "Se", "In", "Se", "In", "Se", "Se", "In", "Se", "In", "Se", "Se", "In", "Se", "In", "Se", "Se", "In", "Se", "In", "Se", "Cu", "Cu", "Cu", "Cu", "Cu", "Cu", "Cu", "Cu", "Cu", "Cu", "Cu", "Cu", "Cu", "Cu", "Cu", "Cu", "Cu", "Cu", "Cu", "Cu", "Cu", "Cu", "Cu", "Cu", "Cu", "Cu", "Cu", "Cu", "Cu", "Cu", "Cu", "Cu", "Cu", "Cu", "Cu", "Cu", "Cu", "Cu", "Cu", "Cu", "Cu", "Cu", "Cu", "Cu", "Cu", "Cu", "Cu", "Cu", "Cu", "Cu", "Cu", "Cu", "Cu", "Cu", "Cu", "Cu", "Cu", "Cu", "Cu", "Cu", "Cu", "Cu", "Cu", "Cu"], "positions_A": [[-17.247, 3.487, 24.93], [-17.242, 5.816, 23.719], [-17.271, 5.902, 21.17], [-15.222, 4.767, 19.612], [-17.208, 3.563, 18.152], [-13.198, 3.487, 24.93], [-13.208, 5.811, 23.706], [-13.17, 5.899, 21.154], [-11.19, 4.719, 19.459], [-13.268, 3.55, 18.092], [-15.22, 6.974, 24.931], [-15.224, 9.308, 23.73], [-15.212, 9.396, 21.182], [-13.195, 8.236, 19.547], [-15.235, 7.062, 18.187], [-9.19, 3.485, 24.93], [-9.187, 5.803, 23.696], [-9.217, 5.899, 21.138], [-7.181, 4.76, 19.594], [-9.12, 3.537, 18.028], [-11.192, 6.971, 24.931], [-11.195, 9.287, 23.691], [-11.183, 9.389, 21.128], [-9.202, 8.221, 19.495], [-11.224, 7.02, 17.999], [-0.008, 3.488, 15.827], [-0.006, 0.001, 15.815], [-2.503, 3.485, 15.845], [-2.528, 0.003, 15.812], [-5.045, 3.488, 15.835], [-5.026, -0.005, 15.853], [-7.582, 3.484, 15.858], [-7.543, 0.002, 15.825], [-8.812, 1.73, 14.578], [-8.81, -1.729, 14.581], [-1.263, 5.246, 14.576], [-1.262, 1.733, 14.571], [-3.78, 5.218, 14.584], [-3.783, 1.759, 14.585], [-6.297, -1.751, 14.59], [-6.295, 1.751, 14.59], [-7.552, 3.488, 13.324], [-7.552, 0.0, 13.324], [-10.07, -3.488, 13.324], [-10.07, 0.0, 13.324], [-2.517, 0.0, 13.324], [-2.517, 3.488, 13.324], [-5.035, 0.0, 13.324], [-5.035, 3.488, 13.324], [-6.294, -1.744, 12.027], [-6.294, 1.744, 12.027], [-8.811, -1.744, 12.027], [-8.811, 1.744, 12.027], [-1.259, 1.744, 12.027], [-1.259, 5.232, 12.027], [-3.776, 1.744, 12.027], [-3.776, 5.232, 12.027], [-5.035, 0.0, 10.763], [-5.035, 3.488, 10.763], [-7.552, 0.0, 10.763], [-7.552, 3.488, 10.763], [0.0, 3.488, 10.763], [0.0, 6.976, 10.763], [-2.517, 3.488, 10.763], [-2.517, 0.0, 10.763], [-3.776, 1.744, 9.488], [-3.776, 5.232, 9.488], [-6.294, 1.744, 9.488], [-6.294, -1.744, 9.488], [-8.811, 1.744, 9.488], [-8.811, -1.744, 9.488], [-1.259, 5.232, 9.488], [-1.259, 1.744, 9.488], [-2.517, 3.488, 8.176], [-2.517, 0.0, 8.176], [-5.035, 3.488, 8.176], [-5.035, 0.0, 8.176], [-7.552, 3.488, 8.176], [-7.552, 0.0, 8.176], [0.0, 0.0, 8.176], [0.0, 3.488, 8.176], [-1.259, 5.232, 7.0], [-1.259, 1.744, 7.0], [-3.776, 5.232, 7.0], [-3.776, 1.744, 7.0], [-6.294, -1.744, 7.0], [-6.294, 1.744, 7.0], [-8.811, -1.744, 7.0], [-8.811, 1.744, 7.0]]}, "structure_after_dft": {"cell_A": [[0.0, 6.976, 0.0], [-10.07, -3.488, 0.0], [0.0, 0.0, 31.931]], "symbols": ["Se", "In", "Se", "In", "Se", "Se", "In", "Se", "In", "Se", "Se", "In", "Se", "In", "Se", "Se", "In", "Se", "In", "Se", "Se", "In", "Se", "In", "Se", "Cu", "Cu", "Cu", "Cu", "Cu", "Cu", "Cu", "Cu", "Cu", "Cu", "Cu", "Cu", "Cu", "Cu", "Cu", "Cu", "Cu", "Cu", "Cu", "Cu", "Cu", "Cu", "Cu", "Cu", "Cu", "Cu", "Cu", "Cu", "Cu", "Cu", "Cu", "Cu", "Cu", "Cu", "Cu", "Cu", "Cu", "Cu", "Cu", "Cu", "Cu", "Cu", "Cu", "Cu", "Cu", "Cu", "Cu", "Cu", "Cu", "Cu", "Cu", "Cu", "Cu", "Cu", "Cu", "Cu", "Cu", "Cu", "Cu", "Cu", "Cu", "Cu", "Cu", "Cu"], "positions_A": [[-17.212, 3.513, 24.906], [-17.201, 5.838, 23.689], [-17.277, 5.901, 21.139], [-15.225, 4.777, 19.612], [-17.175, 3.546, 18.099], [-13.161, 3.508, 24.883], [-13.181, 5.832, 23.656], [-13.161, 5.888, 21.106], [-11.194, 4.696, 19.345], [-13.335, 3.524, 18.014], [-15.186, 7.001, 24.91], [-15.191, 9.33, 23.702], [-15.213, 9.396, 21.151], [-13.2, 8.228, 19.52], [-15.24, 7.046, 18.144], [-9.163, 3.5, 24.878], [-9.138, 5.822, 23.637], [-9.231, 5.882, 21.083], [-7.177, 4.763, 19.577], [-9.063, 3.518, 17.949], [-11.158, 6.974, 24.876], [-11.162, 9.294, 23.624], [-11.185, 9.386, 21.063], [-9.194, 8.203, 19.446], [-11.238, 7.031, 17.92], [0.01, 3.486, 15.828], [-0.009, 0.001, 15.813], [-2.511, 3.489, 15.854], [-2.522, -0.002, 15.804], [-5.044, 3.486, 15.834], [-5.018, -0.007, 15.904], [-7.569, 3.481, 15.881], [-7.531, -0.001, 15.82], [-8.804, 1.734, 14.608], [-8.805, -1.734, 14.608], [-1.259, 5.239, 14.602], [-1.26, 1.737, 14.605], [-3.782, 5.221, 14.611], [-3.781, 1.755, 14.612], [-6.291, -1.749, 14.617], [-6.289, 1.747, 14.617], [-7.552, 3.488, 13.345], [-7.552, 0.0, 13.345], [-10.07, -3.488, 13.345], [-10.07, 0.0, 13.345], [-2.517, 0.0, 13.345], [-2.517, 3.488, 13.345], [-5.035, 0.0, 13.345], [-5.035, 3.488, 13.345], [-6.294, -1.744, 12.061], [-6.294, 1.744, 12.061], [-8.811, -1.744, 12.061], [-8.811, 1.744, 12.061], [-1.259, 1.744, 12.061], [-1.259, 5.232, 12.061], [-3.776, 1.744, 12.061], [-3.776, 5.232, 12.061], [-5.035, 0.0, 10.799], [-5.035, 3.488, 10.799], [-7.552, 0.0, 10.799], [-7.552, 3.488, 10.799], [0.0, 3.488, 10.799], [0.0, 6.976, 10.799], [-2.517, 3.488, 10.799], [-2.517, 0.0, 10.799], [-3.776, 1.744, 9.53], [-3.776, 5.232, 9.53], [-6.294, 1.744, 9.53], [-6.294, -1.744, 9.53], [-8.811, 1.744, 9.53], [-8.811, -1.744, 9.53], [-1.259, 5.232, 9.53], [-1.259, 1.744, 9.53], [-2.517, 3.488, 8.224], [-2.517, 0.0, 8.224], [-5.035, 3.488, 8.224], [-5.035, 0.0, 8.224], [-7.552, 3.488, 8.224], [-7.552, 0.0, 8.224], [0.0, 0.0, 8.224], [0.0, 3.488, 8.224], [-1.259, 5.232, 7.054], [-1.259, 1.744, 7.054], [-3.776, 5.232, 7.054], [-3.776, 1.744, 7.054], [-6.294, -1.744, 7.054], [-6.294, 1.744, 7.054], [-8.811, -1.744, 7.054], [-8.811, 1.744, 7.054]]}}], "notes_on_the_results": {"notes": ["the sheet is polar, so its ionisation energy and affinity are those of the side that faces the contact; on the free sheet's far side the vacuum level differs from that side's by −1.36 eV, in r²SCAN+rVV10", "in the slab's own method the sheet's conduction edge lies at −0.63 eV from the Fermi level, so with 0.1 eV of smearing electrons enter that band and hold the Fermi level there; the electron barrier uses HSE06's edge with its spin–orbit shift, which lies at +0.13 eV from that one", "the sheet is chemically bound, by over 1 J/m², so mixed states may lie in its gap, and the barriers only say where the free sheet's edges would lie"]}, "run_times": ["starting structure from the learned potential PET-MAD, 2 runs (81 to 89 atoms): 47 to 67 s each on 16 vCPUs (AMD EPYC).", "r²SCAN+rVV10 relaxation in our DFT code, 2 runs (81 to 89 atoms): 810 to 814 s each on 16 vCPUs (AMD EPYC).", "r²SCAN+rVV10 single point in our DFT code, 2 runs (81 to 89 atoms): 146 to 160 s each on 60 vCPUs (AMD EPYC).", "r²SCAN+rVV10 single points on the whole and its two parts in our DFT code, 2 runs (81 to 89 atoms): 367 to 561 s each on 16 vCPUs (AMD EPYC).", "single point in r²SCAN+rVV10, in our DFT code, 2 runs (56 to 64 atoms): 58 to 88 s each on 16 vCPUs (AMD EPYC)."]}